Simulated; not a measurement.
{"series": "Ions by the loss of Br from SiBr3X, in the gas", "what_changes": "the ligand X", "about": "These values are gathered from the members' own records, and the series may have further members that aren't given here. A pair of members is compared in the methods that have both. The methods disagree on it if two put it in opposite orders, each by more than any stated margin, and it's otherwise too close to tell if one is within that margin. Signs are counted likewise. A percentage is null where the mean size is within the margin. Agreement between methods doesn't show that they're right.", "quantities": [{"quantity": "the threshold at 0 K of dissociative attachment, with the electron on what is lost, in eV", "methods_and_checks": ["A threshold is the least energy that an electron has to bring for the parts at rest, with no barrier or resonance calculated, and a negative one means that the step gives out energy. Single points in PySCF, in a triple-zeta basis with diffuse functions (quadruple zeta for CCSD(T)), on ωB97X-D3(BJ) structures, with a shared spin–orbit shift and, unless the value is vertical, zero-point energy. A member may never have been made. Each ion has the lowest form that any start reached. Other isomers weren't searched for, and may lie lower. Thresholds of attachment aren't checked against measurements."], "members": [{"member": "e⁻ + SiHBr3 → SiHBr2 + Br⁻ (X = H)", "ωB97M-V": 0.63, "PBE0-D3(BJ)": 0.54, "r²SCAN-D4": 0.46, "B2GP-PLYP-D3(BJ)": 0.59, "CCSD(T)": 0.6}, {"member": "e⁻ + SiMeBr3 → SiMeBr2 + Br⁻ (X = Me)", "ωB97M-V": 0.73, "PBE0-D3(BJ)": 0.62, "r²SCAN-D4": 0.53, "B2GP-PLYP-D3(BJ)": 0.68, "CCSD(T)": 0.68}, {"member": "e⁻ + SiFBr3 → SiFBr2 + Br⁻ (X = F)", "ωB97M-V": 0.69, "PBE0-D3(BJ)": 0.58, "r²SCAN-D4": 0.51, "B2GP-PLYP-D3(BJ)": 0.64, "CCSD(T)": 0.66}, {"member": "e⁻ + SiClBr3 → SiClBr2 + Br⁻ (X = Cl)", "ωB97M-V": 0.57, "PBE0-D3(BJ)": 0.47, "r²SCAN-D4": 0.38, "B2GP-PLYP-D3(BJ)": 0.53, "CCSD(T)": 0.54}, {"member": "e⁻ + SiBr4 → SiBr3 + Br⁻ (X = Br)", "ωB97M-V": 0.52, "PBE0-D3(BJ)": 0.42, "r²SCAN-D4": 0.32, "B2GP-PLYP-D3(BJ)": 0.48, "CCSD(T)": 0.48}, {"member": "e⁻ + SiBr3I → SiBr2I + Br⁻ (X = I)", "ωB97M-V": 0.46, "PBE0-D3(BJ)": 0.36, "r²SCAN-D4": 0.26, "B2GP-PLYP-D3(BJ)": 0.41, "CCSD(T)": 0.42}], "agreement": {"margin": 0.05, "all methods": {"on_each_member's_sign": {"agree": 6, "disagree": 0}, "on_each_pair's_order": {"agree": 12, "disagree": 0, "too_close_to_tell": 3}}, "PBE0-D3(BJ) against ωB97M-V": {"on_each_member's_sign": {"agree": 6, "disagree": 0}, "on_each_pair's_order": {"agree": 12, "disagree": 0, "too_close_to_tell": 3}, "mean_difference": -0.102, "mean_absolute_difference_as_percent_of_the_mean_size": 16.9, "mean_absolute_difference_in_changes_between_members_as_percent_of_their_mean_size": 6.8}, "r²SCAN-D4 against ωB97M-V": {"on_each_member's_sign": {"agree": 6, "disagree": 0}, "on_each_pair's_order": {"agree": 12, "disagree": 0, "too_close_to_tell": 3}, "mean_difference": -0.19, "mean_absolute_difference_as_percent_of_the_mean_size": 31.7, "mean_absolute_difference_in_changes_between_members_as_percent_of_their_mean_size": 11.5}, "B2GP-PLYP-D3(BJ) against ωB97M-V": {"on_each_member's_sign": {"agree": 6, "disagree": 0}, "on_each_pair's_order": {"agree": 12, "disagree": 0, "too_close_to_tell": 3}, "mean_difference": -0.045, "mean_absolute_difference_as_percent_of_the_mean_size": 7.5, "mean_absolute_difference_in_changes_between_members_as_percent_of_their_mean_size": 4.7}, "CCSD(T) against ωB97M-V": {"on_each_member's_sign": {"agree": 6, "disagree": 0}, "on_each_pair's_order": {"agree": 13, "disagree": 0, "too_close_to_tell": 2}, "mean_difference": -0.0367, "mean_absolute_difference_as_percent_of_the_mean_size": 6.1, "mean_absolute_difference_in_changes_between_members_as_percent_of_their_mean_size": 7.3}}}, {"quantity": "the threshold at 0 K of dissociative ionisation, in eV", "methods_and_checks": ["A threshold is the least energy that an electron has to bring for the parts at rest, with no barrier or resonance calculated, and a negative one means that the step gives out energy. Single points in PySCF, in a triple-zeta basis with diffuse functions (quadruple zeta for CCSD(T)), on ωB97X-D3(BJ) structures, with a shared spin–orbit shift and, unless the value is vertical, zero-point energy. A member may never have been made. Each ion has the lowest form that any start reached. Other isomers weren't searched for, and may lie lower. The check that follows covers only the members that are marked as within it. On 16 measured thresholds of dissociative ionisation (of halomethanes, three hydrides and three carbonyls), ωB97M-V is off by a mean of 0.25 eV (2.1%), which passes the limit of 3% that was set beforehand, as do its trends."], "members": [{"member": "e⁻ + SiHBr3 → SiHBr2⁺ + Br + 2 e⁻ (X = H)", "ωB97M-V": 11.41, "PBE0-D3(BJ)": 11.52, "r²SCAN-D4": 11.54, "B2GP-PLYP-D3(BJ)": 11.42, "CCSD(T)": 11.47}, {"member": "e⁻ + SiMeBr3 → SiMeBr2⁺ + Br + 2 e⁻ (X = Me)", "ωB97M-V": 11.0, "PBE0-D3(BJ)": 11.08, "r²SCAN-D4": 11.1, "B2GP-PLYP-D3(BJ)": 11.02, "CCSD(T)": 11.08}, {"member": "e⁻ + SiFBr3 → SiFBr2⁺ + Br + 2 e⁻ (X = F)", "ωB97M-V": 11.75, "PBE0-D3(BJ)": 11.85, "r²SCAN-D4": 11.87, "B2GP-PLYP-D3(BJ)": 11.76, "CCSD(T)": 11.81}, {"member": "e⁻ + SiClBr3 → SiClBr2⁺ + Br + 2 e⁻ (X = Cl)", "ωB97M-V": 11.4, "PBE0-D3(BJ)": 11.49, "r²SCAN-D4": 11.49, "B2GP-PLYP-D3(BJ)": 11.41, "CCSD(T)": 11.45}, {"member": "e⁻ + SiBr4 → SiBr3⁺ + Br + 2 e⁻ (X = Br)", "ωB97M-V": 11.29, "PBE0-D3(BJ)": 11.36, "r²SCAN-D4": 11.36, "B2GP-PLYP-D3(BJ)": 11.28, "CCSD(T)": 11.32}, {"member": "e⁻ + SiBr3I → SiBr2I⁺ + Br + 2 e⁻ (X = I)", "ωB97M-V": 11.1, "PBE0-D3(BJ)": 11.16, "r²SCAN-D4": 11.14, "B2GP-PLYP-D3(BJ)": 11.07, "CCSD(T)": 11.11}], "agreement": {"margin": 0.05, "all methods": {"on_each_member's_sign": {"agree": 6, "disagree": 0}, "on_each_pair's_order": {"agree": 13, "disagree": 0, "too_close_to_tell": 2}}, "PBE0-D3(BJ) against ωB97M-V": {"on_each_member's_sign": {"agree": 6, "disagree": 0}, "on_each_pair's_order": {"agree": 14, "disagree": 0, "too_close_to_tell": 1}, "mean_difference": 0.085, "mean_absolute_difference_as_percent_of_the_mean_size": 0.8, "mean_absolute_difference_in_changes_between_members_as_percent_of_their_mean_size": 7.3}, "r²SCAN-D4 against ωB97M-V": {"on_each_member's_sign": {"agree": 6, "disagree": 0}, "on_each_pair's_order": {"agree": 13, "disagree": 0, "too_close_to_tell": 2}, "mean_difference": 0.0917, "mean_absolute_difference_as_percent_of_the_mean_size": 0.8, "mean_absolute_difference_in_changes_between_members_as_percent_of_their_mean_size": 12.7}, "B2GP-PLYP-D3(BJ) against ωB97M-V": {"on_each_member's_sign": {"agree": 6, "disagree": 0}, "on_each_pair's_order": {"agree": 13, "disagree": 0, "too_close_to_tell": 2}, "mean_difference": 0.00167, "mean_absolute_difference_as_percent_of_the_mean_size": 0.1, "mean_absolute_difference_in_changes_between_members_as_percent_of_their_mean_size": 6.5}, "CCSD(T) against ωB97M-V": {"on_each_member's_sign": {"agree": 6, "disagree": 0}, "on_each_pair's_order": {"agree": 13, "disagree": 0, "too_close_to_tell": 2}, "mean_difference": 0.0483, "mean_absolute_difference_as_percent_of_the_mean_size": 0.4, "mean_absolute_difference_in_changes_between_members_as_percent_of_their_mean_size": 9.4}}}, {"quantity": "the threshold at 0 K of dissociative attachment, with the electron on what remains, in eV", "methods_and_checks": ["A threshold is the least energy that an electron has to bring for the parts at rest, with no barrier or resonance calculated, and a negative one means that the step gives out energy. Single points in PySCF, in a triple-zeta basis with diffuse functions (quadruple zeta for CCSD(T)), on ωB97X-D3(BJ) structures, with a shared spin–orbit shift and, unless the value is vertical, zero-point energy. A member may never have been made. Each ion has the lowest form that any start reached. Other isomers weren't searched for, and may lie lower. Thresholds of attachment aren't checked against measurements."], "members": [{"member": "e⁻ + SiHBr3 → SiHBr2⁻ + Br (X = H)", "ωB97M-V": 1.22, "PBE0-D3(BJ)": 1.36, "r²SCAN-D4": 1.43, "B2GP-PLYP-D3(BJ)": 1.35, "CCSD(T)": 1.28}, {"member": "e⁻ + SiMeBr3 → SiMeBr2⁻ + Br (X = Me)", "ωB97M-V": 1.46, "PBE0-D3(BJ)": 1.62, "r²SCAN-D4": 1.68, "B2GP-PLYP-D3(BJ)": 1.58, "CCSD(T)": 1.5}, {"member": "e⁻ + SiFBr3 → SiFBr2⁻ + Br (X = F)", "ωB97M-V": 0.84, "PBE0-D3(BJ)": 1.0, "r²SCAN-D4": 1.08, "B2GP-PLYP-D3(BJ)": 0.98, "CCSD(T)": 0.95}, {"member": "e⁻ + SiClBr3 → SiClBr2⁻ + Br (X = Cl)", "ωB97M-V": 0.65, "PBE0-D3(BJ)": 0.8, "r²SCAN-D4": 0.87, "B2GP-PLYP-D3(BJ)": 0.78, "CCSD(T)": 0.73}, {"member": "e⁻ + SiBr4 → SiBr3⁻ + Br (X = Br)", "ωB97M-V": 0.54, "PBE0-D3(BJ)": 0.69, "r²SCAN-D4": 0.75, "B2GP-PLYP-D3(BJ)": 0.67, "CCSD(T)": 0.62}, {"member": "e⁻ + SiBr3I → SiBr2I⁻ + Br (X = I)", "ωB97M-V": 0.42, "PBE0-D3(BJ)": 0.58, "r²SCAN-D4": 0.63, "B2GP-PLYP-D3(BJ)": 0.56, "CCSD(T)": 0.5}], "agreement": {"margin": 0.05, "all methods": {"on_each_member's_sign": {"agree": 6, "disagree": 0}, "on_each_pair's_order": {"agree": 15, "disagree": 0}}, "PBE0-D3(BJ) against ωB97M-V": {"on_each_member's_sign": {"agree": 6, "disagree": 0}, "on_each_pair's_order": {"agree": 15, "disagree": 0}, "mean_difference": 0.153, "mean_absolute_difference_as_percent_of_the_mean_size": 17.9, "mean_absolute_difference_in_changes_between_members_as_percent_of_their_mean_size": 1.9}, "r²SCAN-D4 against ωB97M-V": {"on_each_member's_sign": {"agree": 6, "disagree": 0}, "on_each_pair's_order": {"agree": 15, "disagree": 0}, "mean_difference": 0.218, "mean_absolute_difference_as_percent_of_the_mean_size": 25.5, "mean_absolute_difference_in_changes_between_members_as_percent_of_their_mean_size": 2.6}, "B2GP-PLYP-D3(BJ) against ωB97M-V": {"on_each_member's_sign": {"agree": 6, "disagree": 0}, "on_each_pair's_order": {"agree": 15, "disagree": 0}, "mean_difference": 0.132, "mean_absolute_difference_as_percent_of_the_mean_size": 15.4, "mean_absolute_difference_in_changes_between_members_as_percent_of_their_mean_size": 1.7}, "CCSD(T) against ωB97M-V": {"on_each_member's_sign": {"agree": 6, "disagree": 0}, "on_each_pair's_order": {"agree": 15, "disagree": 0}, "mean_difference": 0.075, "mean_absolute_difference_as_percent_of_the_mean_size": 8.8, "mean_absolute_difference_in_changes_between_members_as_percent_of_their_mean_size": 5.5}}}]}